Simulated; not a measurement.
{"formula": "BiVO3", "space_group": "P2_1/c", "property": "effective masses", "method": {"name": "r²SCAN+U without spin–orbit coupling or phonons, as the bare bands' conductivity masses, averaged over each edge's carriers at 300 K", "program": "The DFT code and BoltzTraP2 26.3.1", "known_error": "We have no test on magnets or on bands as narrow as its electrons', whose masses depend strongly on the functional and the U, and whose real carriers often hop as small polarons."}, "notes": ["A carrier's mass is the harmonic mean over directions.", "The distance to the next band is the least at one k-point, among the states within 0.1 eV of the edge.", "Spin–orbit coupling on its heavy atoms can change the masses markedly.", "The moments are held in their order, which a real crystal may have lost at 300 K. Another order, even of nearly the same energy, can halve or double a heavy mass.", "These masses can depend strongly on the U, and with the same U two codes differed by a quarter in one of our tests. Real carriers in such a crystal may hop as small polarons, which are left out.", "Coordinates of k are in the reciprocal axes of the conventional cell.", "The remaining notes are on the crystal's structure and ground state.", "In our tests on oxides, the gap in r²SCAN with a U missed measured ones by 0.5 eV on average, and was about as often too wide as too narrow.", "r²SCAN+U can choose the wrong magnetic order, or give one to a crystal that really has none.", "With a U, an order of the d orbitals can distort a crystal far more than it really does."], "caution": "Some of these results are doubtful; see the notes after them.", "structure": {"cell": {"a": 5.436, "b": 5.613, "c": 9.547, "beta": 124.39}, "sites": [["Bi", "4e", 0.2383, 0.0453, 0.7451], ["V", "2a", 0, 0, 0], ["V", "2d", 0.5, 0, 0.5], ["O", "4e", 0.1417, 0.2005, 0.4566], ["O", "4e", 0.2569, 0.7025, 0.4539], ["O", "4e", 0.3513, 0.0267, 0.2553]], "relaxed_in": "r²SCAN+U (U = 1 eV on V)", "starting_structure": "a calculated one from the Materials Project"}, "values": {"electron_mass_mₑ": 5.5, "electron_masses_by_direction_mₑ": {"along b": 3.0, "at 10° from a": 6.9, "at 10° from the normal to the ab plane": 13}, "electron_density_of_states_mass_mₑ": 6.3, "effective_density_of_conduction_states_at_300_K_per_cm3": 4e+20, "conduction_bottom_at": "near k = (0.47, 0.05, −0.03)", "distance_to_the_next_conduction_band_of_its_spin_eV": 0.0, "hole_mass_mₑ": 2.7, "hole_masses_by_direction_mₑ": {"along b": 1.9, "at 27° from the normal to the bc plane": 2.7, "at 27° from c": 4.4}, "hole_density_of_states_mass_mₑ": 2.7, "effective_density_of_valence_states_at_300_K_per_cm3": 1.1e+20, "valence_top_at": "zone-boundary point k = (0.5, 0.5, 0)", "distance_to_the_next_valence_band_of_its_spin_eV": 0.14}, "ground_state": {"method": "r²SCAN+U", "program": "dft", "energy_above_hull_meV_per_atom": 57, "magnetic_order": "antiferromagnetic"}, "notes_on_the_results": {"notes": ["HSE06 puts the conduction bottom at Γ, so the electrons' masses may differ from these.", "The gap of these bands, 1.07 eV, is well under HSE06's, 2.49, but HSE06 can overstate the gaps of such compounds, so either may be the nearer.", "The remaining notes are on the crystal's structure and ground state.", "The crystal's relaxation began in space group Pnma with 20 atoms in the primitive cell, and didn't keep that symmetry.", "Another structure of this formula, one built by analogy with a form of BiCrO₃, in space group C2/c, lies 9 meV per atom below the crystal."]}, "run_times": {"this_property": ["r²SCAN+U single point with band energies, 6 runs (20 atoms, 160 k-points, spin-polarised): from 44 s (bands at 110 k-points) to 1.8 min (bands at 320 k-points) on 16 vCPUs (AMD EPYC), summing to 8.5 min.", "BoltzTraP2, band interpolation and Boltzmann transport (20 atoms, 10 bands, 622 irreducible k-points): 12 s on 4 vCPUs (AMD EPYC).", "Together these used 2.3 vCPU-hours."]}}